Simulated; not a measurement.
{"formula": "Ba2P7I", "space_group": "P2_1/m", "property": "orbital make-up of the electronic states", "method": {"name": "r²SCAN+rVV10, with Löwdin's projections of the states", "program": "our DFT code", "known_error": "In our tests on 61 crystals, our DFT code and VASP agreed within 0.05 eV on a centre and 1 point on a share nine times in ten, but another choice of orbitals often changes a share by 10 to 60% of itself, and typically moves a centre by 0.1 eV, or by 0.3 for an early metal's d and 0.7 for a metal's p."}, "notes": ["Our DFT code projects the states on free atoms' orbitals, made orthogonal by Löwdin's method, and our own script averages over energy, so counts and shares are approximate.", "A shell's centre is the mean energy of the middle 80% of its filled states, over all its element's atoms, and its marks are the means around their 10% and 90% points. Its count includes its share of the bonds, so a formally empty shell has one too.", "Energies are from the valence-band top, and states are counted down to −17 eV. A shell may have gaps between its marks, so its centre is a mean and needn't be a level. Weight in a distant band can pull a mark far out, and the centre too.", "The shares of the highest filled and the lowest empty state are means over any states that are degenerate with them. Those within 0.3 eV can differ, since a flatter band nearby can outweigh that state.", "The rest of the states lies in shells that aren't named, such as most elements' outer s, or in no orbital, as between the atoms. Most metals' empty p shells aren't projected on, so their neighbours' counts and shares take in part of that weight.", "The empty d shell of Ba is projected on for the shares, and not for the counts.", "The d shell of Ba is wide enough to take in part of the neighbours' states, so its weight in the filled states can be too high.", "These states are calculated without spin–orbit coupling, which would split Ba 5p and I 5p.", "The remaining notes are on the crystal's structure and ground state.", "The gap in r²SCAN+rVV10 is typically 20 to 30% too narrow, by our tests."], "structure": {"cell": {"a": 6.385, "b": 6.923, "c": 12.073, "beta": 95.99}, "sites": [["Ba", "2e", 0.0744, 0.25, 0.361], ["Ba", "2e", 0.302, 0.25, 0.9507], ["P", "2e", 0.4984, 0.25, 0.5519], ["P", "2e", 0.8344, 0.25, 0.5937], ["P", "2e", 0.8361, 0.25, 0.775], ["P", "4f", 0.3682, 0.5054, 0.1995], ["P", "4f", 0.3648, 0.0809, 0.6855], ["I", "2e", 0.8438, 0.25, 0.0864]], "relaxed_in": "r²SCAN+rVV10", "starting_structure": "a calculated one from the Materials Project"}, "values": {"filled_shells": {"Ba 5p": {"electrons_per_atom": 6.0, "centre_eV": -13.05, "lower_mark_eV": -13.5, "upper_mark_eV": -12.3}, "P 3p": {"electrons_per_atom": 3.6, "centre_eV": null, "lower_mark_eV": null, "upper_mark_eV": -0.6}, "I 5p": {"electrons_per_atom": 5.7, "centre_eV": -2.78, "lower_mark_eV": -3.7, "upper_mark_eV": -1.7}}, "shares_within_0.3_eV_of_the_valence_band_top_percent": {"P 3p": 85, "Ba 5d": 7, "I 5p": 3, "the rest": 5}, "shares_within_0.3_eV_of_the_conduction_band_bottom_percent": {"P 3p": 52, "Ba 5d": 29, "I 5p": 1, "the rest": 18}, "shares_of_the_highest_filled_state_percent": {"P 3p": 91, "Ba 5d": 2, "I 5p": 1, "the rest": 5}, "shares_of_the_lowest_empty_state_percent": {"P 3p": 59, "Ba 5d": 25, "I 5p": 1, "the rest": 15}}, "ground_state": {"method": "r²SCAN+rVV10", "program": "our DFT code", "energy_above_hull_meV_per_atom": 0, "magnetic_order": "none"}, "notes_on_the_results": {"notes": ["Part of P 3p lies far down, among the s bands, which pull its lower mark down to −9.3 eV, and can pull its centre too, which comes out at −3.17 eV, so neither is given as a value.", "The highest energy at which Ba 5p holds most of the states is −12.85 eV, and the next band begins 0.15 eV above that."]}, "run_times": {"this_property": ["Our DFT code, r²SCAN+rVV10 single point with density of states, 2 runs (20 atoms, 48 k-points, 360-point k-mesh for the density of states): 53 to 55 s each on 16 vCPUs (AMD EPYC).", "Of these, the runs added for the analysis of the shells (methods run: r²SCAN+rVV10) used 14 vCPU-minutes.", "Of these, the runs added for the analysis of the band edges (methods run: r²SCAN+rVV10) used 15 vCPU-minutes.", "A calculation may also rest on runs that weren't added for it."]}}